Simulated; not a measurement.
{"formula": "NiV2(PO4)3", "space_group": "P-1", "property": "band gap", "method": {"name": "HSE06, without phonons or spin–orbit coupling", "program": "dft", "known_error": "In our tests on 44 magnetic insulators of 3d metals, HSE06 missed the measured gap, mostly an edge of absorption, by 0.7 eV on average, and was usually too wide."}, "notes": ["HSE06 can hold up moments and open a false gap in a compound that is really a metal, as many with one d electron or a mixed valence are.", "Coordinates of k are in the reciprocal axes of the conventional cell.", "The remaining notes are on the crystal's structure and ground state.", "The crystal's structure is within 0.1 Å of space group R-3c.", "r²SCAN+U can choose the wrong magnetic order, or give one to a crystal that really has none.", "With a U, an order of the d orbitals can distort a crystal far more than it really does."], "structure": {"cell": {"a": 8.34, "b": 8.362, "c": 8.396, "alpha": 61.01, "beta": 61.29, "gamma": 61.26}, "sites": [["Ni", "1a", 0, 0, 0], ["Ni", "1h", 0.5, 0.5, 0.5], ["V", "2i", 0.1426, 0.1386, 0.14], ["V", "2i", 0.3566, 0.3573, 0.357], ["P", "2i", 0.044, 0.7493, 0.4569], ["P", "2i", 0.25, 0.543, 0.9564], ["P", "2i", 0.4563, 0.0433, 0.7485], ["O", "2i", 0.0073, 0.8122, 0.6139], ["O", "2i", 0.0542, 0.9083, 0.2579], ["O", "2i", 0.0914, 0.7414, 0.9465], ["O", "2i", 0.1162, 0.3228, 0.4987], ["O", "2i", 0.1858, 0.3851, 0.9916], ["O", "2i", 0.2445, 0.5873, 0.4364], ["O", "2i", 0.2583, 0.0523, 0.9054], ["O", "2i", 0.3219, 0.4961, 0.1165], ["O", "2i", 0.387, 0.9935, 0.1842], ["O", "2i", 0.4126, 0.5615, 0.7577], ["O", "2i", 0.4404, 0.2429, 0.5857], ["O", "2i", 0.4956, 0.1168, 0.3236]], "relaxed_in": "r²SCAN+U (U = 2.4 eV on Ni and 1 eV on V)", "starting_structure": "a calculated one from the Materials Project"}, "values": {"band_gap_eV": 1.4, "gap_type": "direct", "valence_top_at": "zone-boundary point k = (0.5, 0, 0.5)", "conduction_bottom_at": "zone-boundary point k = (0.5, 0, 0.5)", "least_direct_gap_eV": 1.4, "sizes_of_the_largest_moments_within_atomic_spheres_μB": {"Ni": 1.78, "V": 1.5}}, "ground_state": {"method": "r²SCAN+U", "program": "dft", "energy_above_hull_meV_per_atom": 20, "band_gap_eV": 0.22, "magnetic_order": "ferrimagnetic"}, "notes_on_the_results": {"notes": ["Both edges belong to the majority spin.", "The conduction bands are as low at a point near k = (0.33, −0.33, 0), to within 0.01 eV.", "The remaining notes are on the crystal's structure and ground state.", "The crystal's relaxation began in space group R-3c with 36 atoms in the primitive cell, and didn't keep that symmetry."]}, "run_times": {"this_property": ["HSE06 single point with band energies, 2 runs (36 atoms, 3×3×3 k-mesh, spin-polarised): 3.7 min (bands at 8 k-points) and 3.7 min (bands at 7 k-points) on 32 vCPUs (Intel Xeon)."]}}